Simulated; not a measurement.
{"formula": "Ba4SbOTe", "space_group": "Cmcm", "property": "optical response and colour of a metal", "method": {"name": "r²SCAN+rVV10", "program": "dft", "known_error": "In our tests on 21 metals, its reflectance near 633 nm missed the measured one by 4 percentage points in the median, but by 19 to 28 in copper, TiN and AuAl₂, and in an earlier test by 38 in VN."}, "notes": ["The spectrum is that of independent particles, without local fields or spin–orbit coupling. The free electrons' damping isn't calculated, but taken as 0.1 eV. The transitions between bands are smeared by 0.1 eV, and their lifetimes, which would smooth peaks and dips, are left out.", "A reflectance is a flat surface's at normal incidence, and the colour is that of its mirror reflection in daylight. They and ε are means over polarisations. The film is free-standing and has that mean ε, and the sunlight is AM1.5G. The sphere is far smaller than the wavelength, and a value for a range is a mean over photon energy.", "The lowest plasmon is taken as the first energy at which ε₁ rises through zero with an ε₂ under 2, or under 5 if that zero is sharp. The strongest peak of energy loss can lie far higher."], "structure": {"cell": {"a": 7.323, "b": 18.718, "c": 7.272}, "sites": [["Ba", "4c", 0, 0.0679, 0.25], ["Ba", "4c", 0, 0.4158, 0.25], ["Ba", "8d", 0.25, 0.25, 0], ["Sb", "4c", 0, 0.8863, 0.25], ["O", "4c", 0, 0.2762, 0.25], ["Te", "4c", 0, 0.6114, 0.25]], "relaxed_in": "r²SCAN+rVV10", "starting_structure": "a calculated one from the Alexandria database"}, "values": {"unscreened_plasma_energy_of_free_electrons_eV": 2.05, "least_unscreened_plasma_energy_over_polarisations_eV": 1.49, "polarisation_of_plasmon_and_onset": "along c", "lowest_plasmon_eV": 1.24, "interband_onset_eV": null, "width_of_clear_window_above_plasmon_eV": 0.0, "reflectance_percent": {"450 nm": 25, "550 nm": 27, "633 nm": 21, "650 nm": 20}, "permittivity_at_633_nm": {"ε1": 6.9, "ε2": 1.5}, "interband_ε2": {"0.5 eV": 8.5, "0.75 eV": 10, "1 eV": 3.9, "1.25 eV": 1.4, "1.5 eV": 0.96, "2 eV": 1.6, "3 eV": 5.2, "5 eV": 6.0}, "colour_CIELAB": {"L*": 58, "a*": -6, "b*": 0, "C*": 6}, "sunlight_absorbed_by_an_opaque_piece_percent": 74, "daylight_through_a_10_nm_film_percent": 63, "width_of_hyperbolic_range_eV": 0.0, "absorption_of_a_small_sphere_in_water_um2_per_um3": {"400 to 700 nm": 9.1, "700 to 1350 nm": 9.3}, "mean_interband_ε2_from_800_to_2500_nm": 4.9}, "ground_state": {"method": "r²SCAN+rVV10", "program": "dft", "energy_above_hull_meV_per_atom": 66, "magnetic_order": "none"}, "notes_on_the_results": {"notes": ["The free electrons' plasma energy is 2.05 eV (2.2 along a, 1.5 along b and 2.4 along c). The plasmon is given for light polarised along c, where the crystal conducts best. With the transitions between bands, the lowest plasmon lies at 1.24 eV, where that polarisation's ε₁ rises through zero and ε₂, with the free electrons' part, is 1.7. By axis, the lowest plasmons are: none under 8 eV (a zero at 1.22 eV is too damped) along a, none under 8 eV (a zero at 0.42 eV is too damped) along b and 1.24 eV along c.", "Up to 8 eV, the mean ε₂ of the transitions between bands has local peaks of 12 at 0.6 eV and 7.6 at 4.4 eV. For light polarised along c, the ε₂ of the transitions between bands is already over 1 at 0.3 eV, the lowest energy that is looked at, so no onset is given. But it falls under 1 higher up. Counting only energies below 5 eV, it stays there longest from 1.51 eV, and that stretch ends at 1.98 eV. It is over 1 at the plasmon, so no clear window, in which it would stay under 1, opens there.", "At 633 nm, depending on the polarisation, it reflects 19% along a, 24% along b and 19% along c, a contrast of 5 points.", "Between 0.5 and 5 eV, a small sphere of it in water absorbs with its most prominent peak at 1.10 eV, where its cross-section for each volume is 21 μm² per μm³ and ε is −2.2 + 3.1i for the polarisation that absorbs most. By 5 eV that cross-section has risen further, to 57. The sphere's plasmon needs ε₁ near −3.5 and a small ε₂.", "From 5.72 eV to 6.57 eV, ε₁ is negative for one polarisation and positive for another, and that is the widest of several such stretches. But to count as hyperbolic it has to be larger in size than ε₂ in both, and no such range is 0.05 eV wide. Within that stretch it comes nearest at 6.32 eV, where ε is −0.96 + 3.9i along a, 0.72 + 4.6i along b and −1.4 + 4.0i along c."]}, "run_times": {"this_property": ["r²SCAN+rVV10 single point with independent-particle optics (14 atoms, 120 k-points, 60-point k-mesh for the optics, 252 bands, k·p interpolation between the k-points): 57 s on 16 vCPUs (AMD EPYC)."]}}